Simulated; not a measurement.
{"formula": "Y5CuGa4", "space_group": "P4/mmm", "property": "relaxed structure and formation energy", "method": {"name": "r²SCAN", "program": "dft", "known_error": "On alloys and other crystals with few anions or none in our tests, it missed measured formation enthalpies by 0.05 eV per atom and volumes by 1.5% on average. Its competing phases and elements may have used any of our builds. Put on one zero, their energies agreed within 0.13 meV per atom in nine of ten, but about one magnetic run in fifty ended in another state."}, "notes": ["The hull is built from a list of measured and predicted phases of these elements, in the same method. Most of those were relaxed by a learned potential and then loosely by DFT, which in a few left the potential's cell as it was.", "In our tests the cohesive energies of 22 transition metals missed by 0.4 eV per atom on average, and a compound carries its elements' errors in proportion.", "The states at the Fermi level are averaged over about 0.1 eV.", "A label such as Y1 counts that element's sites, in the structure's order.", "The formation energy is relative to hcp Y (ferromagnetic in r²SCAN, unlike the real metal; the moments lower that metal by about 40 meV per Y atom), fcc Cu and α-Ga.", "Our list of phases has no other structure of this formula, so none was compared."], "structure": {"cell": {"a": 3.535, "c": 17.887}, "sites": [["Y", "1a", 0, 0, 0], ["Y", "2g", 0, 0, 0.2022], ["Y", "2g", 0, 0, 0.4049], ["Cu", "1d", 0.5, 0.5, 0.5], ["Ga", "2h", 0.5, 0.5, 0.1007], ["Ga", "2h", 0.5, 0.5, 0.3043]], "relaxed_in": "r²SCAN", "before_relaxation": {"source": "a guess, made by putting other elements into a known structure and scaling its cell", "space_group": "P4/mmm", "cell": {"a": 3.44, "c": 19.249}, "sites": [["Y", "1a", 0, 0, 0], ["Y", "2g", 0, 0, 0.2063], ["Y", "2g", 0, 0, 0.4129], ["Cu", "1d", 0.5, 0.5, 0.5], ["Ga", "2h", 0.5, 0.5, 0.103], ["Ga", "2h", 0.5, 0.5, 0.3087]]}}, "values": {"formation_energy_eV_per_atom": -0.561, "energy_above_hull_meV_per_atom": 99, "cohesive_energy_eV_per_atom": 4.15, "band_gap_eV": 0.0, "states_at_fermi_level_per_eV_per_atom": 0.59, "unenhanced_sommerfeld_coefficient_mJ_per_K2_per_mol_of_atoms": 1.39, "density_g_per_cm3": 5.85, "volume_Å3_per_atom": 22.35, "magnetic_order": "none", "dimensions_of_bonding": 3, "is_polar": false, "nearest_neighbours_Å": {"Y–Cu": 3.02, "Y–Ga": 3.08}, "neighbours": {"Y1": "8 Ga at 3.08 Å and 6 Y (4 at 3.54 and 2 at 3.62 Å)", "Y2": "8 Ga (4 at 3.09 and 4 at 3.10 Å) and 6 Y (4 at 3.54, 1 at 3.62 and 1 at 3.63 Å)", "Y3": "4 Cu at 3.02 Å, 4 Ga at 3.08 Å and 6 Y (1 at 3.40, 4 at 3.54 and 1 at 3.63 Å)", "Cu": "8 Y at 3.02 Å, 2 Ga at 3.50 Å and 4 Cu at 3.54 Å", "Ga1": "8 Y (4 at 3.08 and 4 at 3.09 Å)", "Ga2": "8 Y (4 at 3.08 and 4 at 3.10 Å)"}, "shortest_distances_of_other_pairs_Å": {"Ga–Ga": 3.54}, "lowest_mixture_of_other_formulas": [{"formula": "YGa", "space_group": "Cmcm", "share_of_atoms": 0.8, "formation_energy_eV_per_atom": -0.764, "structure_is_from": "the Materials Project"}, {"formula": "YCu", "space_group": "Pnma", "share_of_atoms": 0.2, "formation_energy_eV_per_atom": -0.242, "structure_is_from": "the Materials Project"}], "energy_above_that_mixture_meV_per_atom": 99}, "notes_on_the_results": {"notes": ["DFT reaches this structure both by itself and after a learned potential has taken the relaxation's first steps. No distortion of lower symmetry was looked for, except any that an order of spins or orbitals brings, so the crystal may be unstable against one.", "No lower state came from starting with parallel or opposed spins."]}, "run_times": {"relaxation_and_ground_state": ["The learned potential PET-MAD, first guess at the structure, which DFT may not use (10 atoms): 11 s on 4 vCPUs (AMD EPYC).", "r²SCAN single point, 14 runs: from 8 s (10 atoms, 144 k-points, light settings) to 30 s (20 atoms, 72 k-points, spin-polarised, light settings) on 4 vCPUs (AMD EPYC), summing to 4.1 min.", "r²SCAN single point (20 atoms, 81 k-points, spin-polarised, light settings): 10 s on 16 vCPUs (AMD EPYC).", "r²SCAN relaxation, 4 runs (10 atoms): from 20 s (162 k-points, 5 steps) to 30 s (64 k-points, spin-polarised, 4 steps) on 4 vCPUs (AMD EPYC), summing to 1.8 min.", "r²SCAN single point with band energies (10 atoms, 256 k-points, bands at 130 k-points): 8 s on 16 vCPUs (AMD EPYC).", "Together these used 29 vCPU-minutes."]}}